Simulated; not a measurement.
{"formula": "Na4ScPu3Se8", "space_group": "R-3m", "property": "magnetic ordering temperature, exchange couplings and magnons", "method": {"name": "r²SCAN+rVV10 fit to collinear orders' energies, with a classical Monte Carlo", "program": "The DFT code and UppASD 6.0.2", "known_error": "Our tests had too few crystals with such spins to give its error."}, "notes": ["These values belong to the calculated collinear order, which may well not be the real one, and another order would have others.", "The couplings are from the energies of collinear orders, with the relaxed crystal held. 14 runs were made, in cells of up to 32 atoms. The k-meshes have 24 to 64 points.", "The Curie–Weiss temperature is much rougher than an ordering temperature, and can have the wrong sign where couplings compete.", "With the same couplings, quantum spins S would have mean-field and Curie–Weiss temperatures (S + 1)/S times as large as these classical ones.", "The remaining notes are on the crystal's structure and ground state.", "A partly filled 5f shell has several states in r²SCAN, and a calculation can end in one that is up to 0.1 eV per atom above the lowest, with another gap and another ranking of the magnetic orders.", "r²SCAN puts the filled 5f levels of plutonium too high and the empty ones too low, so the real gap may be much wider than r²SCAN's.", "With spin–orbit coupling a gap in r²SCAN+rVV10 is usually too narrow, so it needn't be nearer the real one than the gap without.", "r²SCAN+rVV10 can choose the wrong magnetic order, or give one to a crystal that really has none."], "caution": "Some of these results are doubtful; see the notes after them.", "values": {"curie_temperature_K": null}, "structure": {"cell": {"a": 8.296, "c": 20.492}, "sites": [["Na", "3a", 0, 0, 0], ["Na", "9e", 0.5, 0, 0], ["Sc", "3b", 0, 0, 0.5], ["Pu", "9d", 0.5, 0, 0.5], ["Se", "6c", 0, 0, 0.2467], ["Se", "18h", 0.1589, 0.8411, 0.5766]], "relaxed_in": "r²SCAN+rVV10", "starting_structure": "a calculated one from the Alexandria database"}, "ground_state": {"method": "r²SCAN+rVV10", "program": "dft", "energy_above_hull_meV_per_atom": 7, "magnetic_order": "ferromagnetic", "kind_of_order_is_decided_in_this_method": false}, "notes_on_the_results": {"notes": ["Because of the f moments of Pu, none of the figures below is given as a value.", "They are fitted to E = −Σ J e·e over pairs of unit vectors, so a positive J favours parallel spins. There are 7 couplings, out to 8.3 Å, which take in those of longer bonds. Of the couplings, 6 are too small to tell from none, and taken as none. The fit misses the energies by 0.61 meV per spin, where those energies span 27 meV per spin. So large a misfit could hide weak couplings that matter, so the results are rough. The spins are Pu 5.0 μB, by the orders' net moments. Spin–orbit coupling is left out, and the functional describes the f moments of Pu badly, so what follows may be far from the truth.", "The chief couplings in meV, each with the first atom's number of such neighbours: Pu–Pu +9.4 (4 at 4.15 Å).", "All of one atom's couplings add up to: Pu +37.8 meV.", "In the model this order is stable against every small turn, so no spiral, canting or other order lies lower.", "In a classical Monte Carlo (UppASD) it orders at 56 K, against 146 K in mean field. In one direction its order has next to no stiffness, since its layers or chains are hardly coupled or since couplings cancel, and a lone layer or chain of such spins never quite orders. So the Monte Carlo's figure is only an estimate: the temperature at which the order spreads across the finite sample that was simulated, or across one of its layers. Whether and where the real crystal orders would depend on its anisotropy and on quantum fluctuations, which are left out. The Curie–Weiss temperature is +146 K for these classical spins.", "Magnons, by UppASD's linear spin-wave theory without anisotropy: their band is 23 meV wide, and some spins twist almost freely, at least in one direction, so no stiffness is given for the long waves.", "The remaining notes are on the crystal's structure and ground state.", "The ground state's moments on plutonium are the spins alone, without the orbital moments that spin–orbit coupling brings. The real moments on plutonium, and their order, may be quite different, or they may vanish.", "The magnetic order is undecided, since the lowest states are too close to rank with confidence."]}, "run_times": {"this_property": ["r²SCAN+rVV10 single point, 14 runs (spin-polarised): from 70 s (16 atoms, 4×4×4 k-mesh) to 22 min (32 atoms, 36 k-points) on 16 vCPUs, summing to 92 min.", "UppASD, classical Heisenberg Monte Carlo temperature scan with the model's ground state and spin waves (3 spins and 6 couplings per cell, supercells of some thousands of spins): 31 s on 16 vCPUs (AMD EPYC).", "Together these used 25 vCPU-hours."]}}